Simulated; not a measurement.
{"formula": "SiC", "crystal": "3C-SiC", "space_group": "F-43m", "property": "how much a point defect lowers the lattice thermal conductivity", "of": {"defect": "Nb on Si's site", "site": "4a (0, 0, 0)", "charge": 1, "unpaired_electrons": 0, "guest's_distance_from_that_site_in_r²SCAN_Å": 0.01, "masses_amu": {"Nb": 92.9, "Si": 28.1}, "1e20_per_cm3_as_percent_of_the_atoms": 0.1}, "series": ["Defects on Si's site in 3C-SiC, at a charge of +1, as scatterers of heat", "Nb on Si's site in 3C-SiC, at each charge, as a scatterer of heat", "Nb on Si's site in different crystals, at a charge of +1, as a scatterer of heat"], "method": {"programs": "VASP 6.6.1 for the forces, phono3py 4.13 for three-phonon scattering and the Boltzmann equation, FourPhonon 1.3 for four-phonon scattering, and our own scripts for the sum over the three lowest branches, isotope scattering (by Tamura's formula), relaxations, force constants and T-matrix", "steps": ["The defect's spin and starting structure were taken from a separate search of ours in VASP, among several structures. By that search's energies in r²SCAN, set against HSE06's band edges, this is its stable charge for Fermi levels from 0 to 2.05 eV above the valence-band top, in a gap of 2.23 eV.", "It was relaxed in r²SCAN in supercells of 64 and 216 sites, and from r²SCAN's structure in HSE06 and in PBEsol in 64, each at that method's own lattice constants, in a uniform background charge. Since one k-point can distort a defect in the small supercell, r²SCAN relaxed it there with 4 symmetric ones, and the force that one alone then leaves was taken out of the other two methods' relaxations. Its distances and stretching constants are given for the large supercell in r²SCAN, and for the small one in the other two.", "In each of those, force constants were calculated for the guest and its first neighbours, and for any far-moved or spin-bearing atoms and their neighbours, by moves of ±0.02 Å, with symmetry used for equivalent atoms. In r²SCAN's small supercell that was done for the nearest 17 atoms, out to about the second neighbours, and every method takes the outer ones' part from there. HSE06 and PBEsol take the change from the small supercell to the large one from r²SCAN. Further out, to about 8 Å, the change in the force constants comes from the defect's strain and the pure crystal's third-order constants.", "Each phonon's rate of scattering is the T-matrix's, which holds to all orders for one defect in an endless crystal (after Mingo and others, 2010). It's averaged over the defect's orientations, multiplied by the concentration, and added to the phonon's other rates. A rate that is given for a frequency is a weighted mean over the phonons within about 12% of it, each scaled to it as the fourth power (or within about 20% and as the square, for the pure crystal's). So near a sharp resonance it can be far from the rate at that very frequency. Mass and bonds interfere, so their separate parts don't add up to the whole. A resonance here is a frequency at which one scattering channel's phase shift rises through an odd multiple of π/2, where that channel scatters as strongly as it can. It may be sharp or very broad, and is counted only if the shift goes on by at least 0.1π before it falls back. The shifts are found with the crystal's spectrum smoothed over about 0.2% of its highest frequency, so a resonance that needs a sharper feature of that spectrum, such as a flat band's edge, isn't counted. In 200 tests on coarser grids of frequencies and wavevectors, 96% gave the same result within 3%. In the others the lowest resonance moved by up to 60%, or was found on only one grid.", "The pure crystal was relaxed in each method, at 0 K and with no thermal expansion. HSE06's was relaxed in r²SCAN with the hybrid's change in the forces and stress added, as found in a supercell of 64 atoms.", "Its harmonic force constants come from moving each atom by ±0.02 Å, in r²SCAN in a supercell of 216 atoms. HSE06's and PBEsol's are those, plus the method's own difference from r²SCAN in 64 atoms. Each supercell has one k-point, away from Γ, and a cutoff of 420 eV. The dipoles' long-range part has VASP's Born charges in PBEsol, and the electronic permittivity in r²SCAN from our DFT code. It's multiplied by 1.02 in HSE06 and 0.92 in PBEsol, as fitted to their distant force constants.", "Its third- and fourth-order constants were fitted to the forces in small, randomly shaken supercells, in r²SCAN and in PBEsol. HSE06 has no fit of its own. It takes r²SCAN's, with the third order multiplied by 1.02, the ratio of the two methods' cubic forces in one shaken supercell.", "The conductivity is the lattice's alone, with three-phonon, four-phonon and natural isotope scattering, and is a mean over directions unless one is named. Relaxation times were summed over a mesh of 29,791 wavevectors, except in the three lowest branches, which our own script summed over 6,000 distinct ones that crowd towards Γ. There the three- and four-phonon rates are interpolated, with the three-phonon ones near Γ calculated on meshes two and four times as fine. For longer waves than were calculated, both are taken to fall as the square of the frequency. What the full solution of the Boltzmann equation adds to the relaxation times' result was taken from a mesh of 9,261 wavevectors, and the tunnelling between branches was added."], "known_error": "This method missed our pass mark against measurements at 300 K. For 11 impurities that give few free carriers, r²SCAN's added thermal resistivity is typically off by a factor of 1.6, either way, where the mark was 1.5. The worst three are off by 2.5 to 3, and the conductivity itself typically by 22%. Of 21 pairs of their samples that differ clearly, 15 are in the right order. A twelfth impurity gave no result. It's much worse for dopants that give free carriers. For five in Si, 3C-SiC and GaN, the measured added resistivity is typically four times r²SCAN's, and can be far more, probably because the carriers' own scattering is left out. So these values aren't those of a crystal with that many free carriers. The change in the force constants is cut off beyond the nearest atoms, in every method alike. Against r²SCAN's own forces for a frozen sound wave, on ten dopants, that put the bonds' part of the scattering off by about 10% in the middle of the acoustic band, and by a typical factor of 1.5 (2.7 at worst) at the lowest frequencies tested, either way. Against published calculations of 12 defects, r²SCAN's added resistivity is within 40% for nine. For three shallow dopants it's about two to four times smaller than theirs, which we haven't explained."}, "results": {"r²SCAN": {"mean_conductivity_at_300_K_without_free_carriers_W_per_m_K": {"pure": 477, "1e17 per cm³": 474, "1e18 per cm³": 451, "1e19 per cm³": 356, "1e20 per cm³": 188, "1e21 per cm³": 59.7}, "defects_per_cm3_that_lower_it_by": {"a tenth": 2.2e+18, "half": 5.1e+19}, "with_1e20_defects_per_cm3": {"fall_at_300_K_percent": 61, "added_thermal_resistivity_at_300_K_m_K_per_kW": 3.2, "conductivity_at_300_K_with_part_of_the_scattering_W_per_m_K": {"the change of mass alone": 211, "the change of the bonds alone": 291}, "other_conductivities_W_per_m_K": {"at 200 K": {"pure": 921, "with_defects": 259}, "at 400 K": {"pure": 317, "with_defects": 150}, "at 600 K": {"pure": 190, "with_defects": 109}, "with boundaries that limit free paths to 20 nm, at 300 K": {"pure": 37.9, "with_defects": 29.7}, "with boundaries that limit free paths to 100 nm, at 300 K": {"pure": 115, "with_defects": 63.0}, "with boundaries that limit free paths to 1000 nm, at 300 K": {"pure": 282, "with_defects": 101}}, "below_which_half_of_the_heat_is_carried_by_relaxation_times_at_300_K": {"frequency_THz": {"pure": 5.7}, "free_path_nm": {"pure": 470}}, "mean_scattering_rates_of_phonons_at_300_K_per_ns": {"2 THz": {"by_the_defects": 0.68, "by_their_mass_alone": 0.42, "by_their_bonds_alone": 0.19, "in_the_pure_crystal": 1.9}, "3 THz": {"by_the_defects": 5.4, "by_their_mass_alone": 3.0, "by_their_bonds_alone": 0.98, "in_the_pure_crystal": 9.2}, "4 THz": {"by_the_defects": 43, "by_their_mass_alone": 16, "by_their_bonds_alone": 3.3, "in_the_pure_crystal": 8.1}, "6 THz": {"by_the_defects": 290, "by_their_mass_alone": 300, "by_their_bonds_alone": 22, "in_the_pure_crystal": 25}, "8 THz": {"by_the_defects": 100, "by_their_mass_alone": 100, "by_their_bonds_alone": 90, "in_the_pure_crystal": 28}, "12 THz": {"by_the_defects": 67, "by_their_mass_alone": 55, "by_their_bonds_alone": 32, "in_the_pure_crystal": 100}}}, "lowest_resonance": {"frequency_THz": 5.3}, "the_guest's_neighbours": [{"to": "4 C", "distance_Å": 2.02, "stretching_constant_eV_per_Å2": 15.2}], "Si's_neighbours_in_the_pure_crystal": [{"to": "4 C", "distance_Å": 1.89, "stretching_constant_eV_per_Å2": 10.0}], "principal_stiffnesses_against_moving_that_atom_alone_eV_per_Å2": {"Nb": [30.1, 30.1, 30.1], "Si in the pure crystal": [26.3, 26.3, 26.3]}}, "HSE06": {"mean_conductivity_at_300_K_without_free_carriers_W_per_m_K": {"pure": 517, "1e17 per cm³": 513, "1e18 per cm³": 485, "1e19 per cm³": 378, "1e20 per cm³": 195, "1e21 per cm³": 60.8}, "defects_per_cm3_that_lower_it_by": {"a tenth": 1.9e+18, "half": 4.6e+19}, "with_1e20_defects_per_cm3": {"fall_at_300_K_percent": 62, "added_thermal_resistivity_at_300_K_m_K_per_kW": 3.2, "conductivity_at_300_K_with_part_of_the_scattering_W_per_m_K": {"the change of mass alone": 220, "the change of the bonds alone": 304}, "other_conductivities_W_per_m_K": {"at 200 K": {"pure": 986, "with_defects": 265}, "at 400 K": {"pure": 344, "with_defects": 157}, "at 600 K": {"pure": 207, "with_defects": 114}, "with boundaries that limit free paths to 20 nm, at 300 K": {"pure": 39.1, "with_defects": 30.6}, "with boundaries that limit free paths to 100 nm, at 300 K": {"pure": 121, "with_defects": 65.7}, "with boundaries that limit free paths to 1000 nm, at 300 K": {"pure": 305, "with_defects": 105}}, "below_which_half_of_the_heat_is_carried_by_relaxation_times_at_300_K": {"frequency_THz": {"pure": 5.8}, "free_path_nm": {"pure": 510}}, "mean_scattering_rates_of_phonons_at_300_K_per_ns": {"2 THz": {"by_the_defects": 0.7, "by_their_mass_alone": 0.42, "by_their_bonds_alone": 0.2, "in_the_pure_crystal": 1.9}, "3 THz": {"by_the_defects": 5.7, "by_their_mass_alone": 3.0, "by_their_bonds_alone": 1.0, "in_the_pure_crystal": 8.5}, "4 THz": {"by_the_defects": 47, "by_their_mass_alone": 16, "by_their_bonds_alone": 3.5, "in_the_pure_crystal": 7.4}, "6 THz": {"by_the_defects": 270, "by_their_mass_alone": 300, "by_their_bonds_alone": 24, "in_the_pure_crystal": 22}, "8 THz": {"by_the_defects": 100, "by_their_mass_alone": 99, "by_their_bonds_alone": 97, "in_the_pure_crystal": 28}, "12 THz": {"by_the_defects": 67, "by_their_mass_alone": 56, "by_their_bonds_alone": 32, "in_the_pure_crystal": 91}}}, "lowest_resonance": {"frequency_THz": 5.3}, "the_guest's_neighbours": [{"to": "4 C", "distance_Å": 2.01, "stretching_constant_eV_per_Å2": 15.7}], "Si's_neighbours_in_the_pure_crystal": [{"to": "4 C", "distance_Å": 1.88, "stretching_constant_eV_per_Å2": 10.5}], "principal_stiffnesses_against_moving_that_atom_alone_eV_per_Å2": {"Nb": [30.7, 30.7, 30.7], "Si in the pure crystal": [27.0, 27.0, 27.0]}}, "PBEsol": {"mean_conductivity_at_300_K_without_free_carriers_W_per_m_K": {"pure": 463, "1e17 per cm³": 459, "1e18 per cm³": 434, "1e19 per cm³": 338, "1e20 per cm³": 175, "1e21 per cm³": 55.3}, "defects_per_cm3_that_lower_it_by": {"a tenth": 1.9e+18, "half": 4.6e+19}, "with_1e20_defects_per_cm3": {"fall_at_300_K_percent": 62, "added_thermal_resistivity_at_300_K_m_K_per_kW": 3.6, "conductivity_at_300_K_with_part_of_the_scattering_W_per_m_K": {"the change of mass alone": 200, "the change of the bonds alone": 272}, "other_conductivities_W_per_m_K": {"at 200 K": {"pure": 892, "with_defects": 242}, "at 400 K": {"pure": 306, "with_defects": 139}, "at 600 K": {"pure": 182, "with_defects": 101}, "with boundaries that limit free paths to 20 nm, at 300 K": {"pure": 37.5, "with_defects": 29.2}, "with boundaries that limit free paths to 100 nm, at 300 K": {"pure": 113, "with_defects": 61.5}, "with boundaries that limit free paths to 1000 nm, at 300 K": {"pure": 279, "with_defects": 97.6}}, "below_which_half_of_the_heat_is_carried_by_relaxation_times_at_300_K": {"frequency_THz": {"pure": 5.5}, "free_path_nm": {"pure": 510}}, "mean_scattering_rates_of_phonons_at_300_K_per_ns": {"2 THz": {"by_the_defects": 0.84, "by_their_mass_alone": 0.5, "by_their_bonds_alone": 0.24, "in_the_pure_crystal": 2.6}, "3 THz": {"by_the_defects": 7.1, "by_their_mass_alone": 3.6, "by_their_bonds_alone": 1.3, "in_the_pure_crystal": 8.7}, "4 THz": {"by_the_defects": 70, "by_their_mass_alone": 22, "by_their_bonds_alone": 4.4, "in_the_pure_crystal": 7.2}, "6 THz": {"by_the_defects": 200, "by_their_mass_alone": 280, "by_their_bonds_alone": 32, "in_the_pure_crystal": 25}, "8 THz": {"by_the_defects": 100, "by_their_mass_alone": 84, "by_their_bonds_alone": 90, "in_the_pure_crystal": 32}, "12 THz": {"by_the_defects": 73, "by_their_mass_alone": 57, "by_their_bonds_alone": 33, "in_the_pure_crystal": 100}}}, "lowest_resonance": {"frequency_THz": 5.0}, "the_guest's_neighbours": [{"to": "4 C", "distance_Å": 2.02, "stretching_constant_eV_per_Å2": 15.2}], "Si's_neighbours_in_the_pure_crystal": [{"to": "4 C", "distance_Å": 1.89, "stretching_constant_eV_per_Å2": 10.1}], "principal_stiffnesses_against_moving_that_atom_alone_eV_per_Å2": {"Nb": [29.0, 29.0, 29.0], "Si in the pure crystal": [25.2, 25.2, 25.2]}}}, "agreement": "At 300 K, 1e20 of these defects per cm³ lower the mean conductivity by 61% in r²SCAN, 62% in HSE06 and 62% in PBEsol. So the methods agree closely on the added resistivity, whose largest value is 1.11 times the smallest. Beside that of the Si that it replaces, the guest's mean stiffness is 14% higher in r²SCAN, 14% higher in HSE06 and 15% higher in PBEsol. In every method the change of mass alone scatters more than that of the bonds. The lowest resonance is at 5.3 THz in r²SCAN, 5.3 THz in HSE06 and 5.0 THz in PBEsol.", "structure": {"host": {"cell_in_Å": {"r²SCAN": {"a": 4.354}, "HSE06": {"a": 4.344}, "PBEsol": {"a": 4.358}}, "sites_in_r²SCAN": [["Si", "4a", 0.0, 0.0, 0.0], ["C", "4c", 0.25, 0.25, 0.25]], "starting_structure": "a measured one from the Crystallography Open Database"}, "the_guest's_place_in_r²SCAN_as_fractions_of_the_cell": [0.001, 0.001, 0.999], "nearby_atoms_in_r²SCAN_in_Å_from_the_guest_with_x_along_a_and_y_in_the_plane_of_a_and_b": [["Nb", 0.0, 0.0, 0.0], ["C", 1.16, 1.16, 1.17], ["C", -1.17, -1.17, 1.17], ["C", -1.17, 1.16, -1.16], ["C", 1.16, -1.17, -1.16], ["Si", 2.21, 2.21, -0.01], ["Si", -2.21, -2.21, -0.01], ["Si", -2.22, -0.01, -2.21], ["Si", 0.01, 2.21, -2.21], ["Si", 2.21, -0.01, 2.22], ["Si", 0.01, -2.21, 2.21], ["Si", 2.21, -2.22, 0.01], ["Si", -0.01, -2.22, -2.21], ["Si", 2.21, 0.01, -2.21], ["Si", -2.22, 2.21, 0.01], ["Si", -2.21, 0.01, 2.21], ["Si", -0.01, 2.21, 2.22]]}, "notes": {"on all the methods": ["These values are for this defect alone, spread at random, with no clusters or precipitates. The higher concentrations may be far more than the crystal can dissolve.", "A charged defect comes with free carriers or with other defects that balance its charge, and their own scattering is left out, as is any heat that carriers conduct. For a shallow dopant, the free carriers can scatter more than the dopant does.", "The charge's pull on the ions is included only within the supercell. In 16 tests in r²SCAN, carrying it on to 11 Å by Coulomb's law typically raised the added resistivity by about 10% (from −4 to +21%), so it's probably a little low here, unless other charges screen that pull. The rates at the lowest frequencies typically rose by half, and at most nearly threefold, while some others fell. In 56 more tests it moved the lowest resonance by over 10% in about a tenth, and at most by a factor of two.", "Spin–orbit coupling is left out.", "In r²SCAN, the added resistivity at 1e20 per cm³ changes by 5.9% without the finest mesh of wavevectors, by relaxation times, and by 3.8% if the second neighbours' own force constants come from the strain alone.", "In the small supercell, one k-point leaves a force of up to 0.22 eV/Å in r²SCAN on the structure that was relaxed with several. So the defect feels its periodic images strongly there, and the other methods' differences from r²SCAN are less sure.", "The pure crystal's own force constants and scattering rates were calculated once beforehand, in 93 core-hours, which the runs below leave out.", "VASP prints its BRMIX warning once in a charged cell's first, rough run, since that starts from neutral atoms' density. That one is harmless."]}, "run_times": ["r²SCAN relaxation in VASP, 2 runs (64 to 216 atoms): 151 to 611 s each on 32 vCPUs (AMD EPYC, Intel Xeon).", "r²SCAN relaxation in VASP (64 atoms): 126 s on 16 vCPUs (AMD EPYC).", "r²SCAN force constants in VASP (64 atoms): 336 s on 16 vCPUs (AMD EPYC).", "the change in the force constants, and the supercell's stability, 4 runs: 2 s each on 4 vCPUs (AMD EPYC, Intel Xeon).", "r²SCAN force constants in VASP, 2 runs (216 atoms): 774 to 971 s each on 32 vCPUs (AMD EPYC, Intel Xeon).", "the T-matrix, and the Boltzmann equation in phono3py, 3 runs: 276 to 462 s each on 16 vCPUs (AMD EPYC).", "the scattering's phase shifts, for any resonances, 3 runs: 83 to 86 s each on 16 vCPUs (Intel Xeon).", "HSE06 relaxation in VASP (64 atoms): 163 s on 16 vCPUs (AMD EPYC).", "HSE06 force constants in VASP (64 atoms): 617 s on 16 vCPUs (AMD EPYC).", "PBEsol relaxation in VASP (64 atoms): 58 s on 16 vCPUs (AMD EPYC).", "PBEsol force constants in VASP (64 atoms): 258 s on 16 vCPUs (AMD EPYC)."]}